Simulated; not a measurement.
{"formula": "CsZnF4", "space_group": "C2/c", "property": "magnetic ground state among collinear orders", "method": {"name": "r²SCAN", "program": "dft", "known_error": "On insulators without a U in our tests, it told rightly whether a magnet has a net moment or is an antiferromagnet in 124 of 135, missed measured ordered moments by 0.4 μB on average, and gave an order to 9 of 22 that really have none. Its competing phases and elements may have used any of our builds. Put on one zero, their energies agreed within 0.13 meV per atom in nine of ten, but about one magnetic run in fifty ended in another state."}, "notes": ["The moments are spins alone, and a site's is that within a sphere whose radius is about 0.4 of its atom's shortest bond.", "A label such as F1 counts that element's sites, in the structure's order."], "caution": "Some of these results are doubtful; see the notes after them.", "structure": {"cell": {"a": 13.642, "b": 5.638, "c": 5.552, "beta": 113.27}, "sites": [["Cs", "4e", 0, 0.238, 0.25], ["Zn", "4c", 0.25, 0.25, 0], ["F", "8f", 0.1039, 0.2769, 0.8488], ["F", "8f", 0.2368, 0.0449, 0.2546]], "relaxed_in": "r²SCAN", "starting_structure": "a calculated one from the Alexandria database"}, "values": {"magnetic_order": "antiferromagnetic", "kind_of_order_is_decided_in_this_method": true, "net_moment_μB_per_formula_unit": 0.0, "site_moments_μB": {"Zn": [0.3, -0.3], "F1": [0.17, -0.17], "F2": [0.16, -0.16]}, "list_of_orders": [{"order": "the ground state's order (spins opposed in none of the Zn–Zn pairs at 3.96 Å, none at 5.55 Å and all at 6.27 Å)", "energy_meV_per_magnetic_atom": -11.0}, {"order": "parallel spins", "energy_meV_per_magnetic_atom": 0}, {"order": "spins opposed in half of the Zn–Zn pairs at 3.96 Å, none at 5.55 Å and half at 6.27 Å", "energy_meV_per_magnetic_atom": 8.9}, {"order": "spins opposed in half of the Zn–Zn pairs at 3.96 Å, all at 5.55 Å and all at 6.27 Å", "energy_meV_per_magnetic_atom": 9.1}, {"order": "spins opposed in all of the Zn–Zn pairs at 3.96 Å, none at 5.55 Å and all at 6.27 Å", "energy_meV_per_magnetic_atom": 26}]}, "ground_state": {"method": "r²SCAN", "program": "dft", "energy_above_hull_meV_per_atom": 17}, "notes_on_the_results": {"notes": ["By their coarse meshes of k-points, the list's energies can be several meV off.", "Spins are parallel out to 5.64 Å, and opposed in all of the Zn–Zn pairs at 6.27 Å and in all at 7.38 Å. The spins form alternating (100) layers, 6.3 Å apart. The pairs that F bridges at over 140° are Zn–F–Zn at 3.96 Å (163°), all parallel.", "This is the lowest state found from ten collinear starts. The list's distances and energies, per Zn, are from rougher runs with fewer k-points, on the structure relaxed from parallel spins. With the full k-points, and relaxed only where that promised a gain, this state lies 10.9 meV per Zn below parallel spins. Relaxing this order promised next to no gain, so its structure is the one to which the parallel start relaxed. The list leaves out further states, from +9.2 up.", "Where a spin is spread over several atoms, as here, the gap in r²SCAN was typically about half of HSE06's in our tests."]}}